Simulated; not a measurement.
{"formula": "SrCo2Ge2", "space_group": "I4/mmm", "property": "surface energy and work function", "of": {"face": "(1 0 3)", "termination": "Co, with Ge at 0.46 Å beneath it as cut"}, "method": {"name": "r²SCAN on a slab", "program": "dft", "known_error": "In our r²SCAN tests on four faces of Fe and Ni, work functions were 0.25 to 1.0 eV too low, and Fe's mean surface energy matched measurement; other magnets' are untested."}, "notes": ["The slab was started in the crystal's magnetic order, and no other was tried at the face.", "The surface stress is rough: in our test on one face of a metal, it went from 0.8 to 1.9 N/m with the mesh and the thickness.", "The moments are sizes, for each element's outermost atoms, however deep those lie. Each is within a sphere whose radius is about 0.4 of its atom's shortest bond, so a change in that bond at the face changes the value by that alone.", "The slab is bare and stoichiometric. A learned potential (PET-OMat) chose its cut and starting positions, from which r²SCAN relaxed it. A reconstruction may have been missed, and no other thickness was tried.", "The remaining notes are on the crystal's structure and ground state.", "r²SCAN can give a metal moments that are too large, or that the real one lacks, and can choose the wrong order."], "caution": "The crystal's structure or ground state is in some doubt; see the notes after the results.", "structure": {"cell": {"a": 4.095, "c": 10.686}, "sites": [["Sr", "2a", 0, 0, 0], ["Co", "4d", 0, 0.5, 0.25], ["Ge", "4e", 0, 0, 0.3599]], "relaxed_in": "r²SCAN", "starting_structure": "a calculated one from the Materials Project", "slab": {"atoms": 40, "thickness_A": 10.8, "surface_cell": {"a": 8.19, "b": 8.39, "gamma": 76.1}}}, "values": {"surface_energy_J_per_m2": 1.01, "work_function_eV": 3.63, "tensile_surface_stress_averaged_over_directions_N_per_m": -0.1, "outer_atoms_move_out_from_slab_middle_A": {"Co": -0.44}, "moment_within_spheres_of_topmost_atoms_μB": {"Co": 1.72}, "their_moment_within_spheres_in_the_crystal_μB": {"Co": 1.34}}, "ground_state": {"method": "r²SCAN", "program": "dft", "energy_above_hull_meV_per_atom": 0, "magnetic_order": "antiferromagnetic"}, "notes_on_the_results": {"notes": ["The cut breaks 18.0 Sr–Co (3.37 Å), 12.0 Sr–Ge (3.25 to 3.27 Å), 6.0 Co–Co (2.89 to 2.90 Å) and 6.0 Co–Ge (2.36 Å) bonds per nm², for the two new faces together.", "The remaining notes are on the crystal's structure and ground state.", "In its magnetic order, a distortion strains the crystal by up to 0.3%, which is averaged out in the structure that is given."]}, "run_times": {"this_property": ["The learned potential PET-OMat, first guess at the structure, which DFT may not use (10 atoms): 10 s on 4 vCPUs (AMD EPYC).", "The learned potential PET-OMat, screening and relaxations of candidate slabs, 3 runs (at most 96 atoms): from 49 s (1 face) to 3.6 min (12 faces) on 16 vCPUs, summing to 5.3 min.", "r²SCAN relaxation in a fixed cell, 5 runs (spin-polarised, cell with vacuum): from 29 s (20 atoms, 49 k-points, 4 steps) to 5.6 min (30 atoms, 30 k-points, 8 steps) on 16 vCPUs (AMD EPYC), summing to 14 min.", "r²SCAN single point, 6 runs (spin-polarised): from 48 s (20 atoms, 100 k-points, cell with vacuum) to 4.8 min (30 atoms, 63 k-points, cell with vacuum) on 16 vCPUs, summing to 13 min.", "r²SCAN single point (10 atoms, 1,300 k-points, spin-polarised): 3.9 min on 4 vCPUs (Intel Xeon).", "r²SCAN single point (30 atoms, 63 k-points, spin-polarised, cell with vacuum): 7 s on one H100 GPU.", "Together these used 9.1 vCPU-hours and 7 s of an H100.", "These runs were for 5 cuts of its faces together."]}}